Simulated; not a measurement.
{"formula": "CsLiNpBr5", "space_group": "C2/c", "property": "relaxed structure and formation energy", "method": {"name": "r²SCAN+U (U = 1 eV on Np)", "program": "dft", "known_error": "On 18 oxides and halides of Np and Pu in our tests, each left out of the fit of its elements' energies, it missed measured formation enthalpies by 0.04 eV per atom on average, but, partly against estimated enthalpies, it put some halides 0.05 to 0.27 too low."}, "notes": ["A learned potential took the relaxation's first steps, and DFT finished it. No distortion of lower symmetry was looked for, except any that an order of spins or orbitals brings, so the crystal may be unstable against one.", "The values with spin–orbit coupling rest on a further run, with no atom moved and the spins started along c. All the others leave it out.", "The hull is built from a list of measured and predicted phases of these elements, in the same method. Most of those were relaxed by a learned potential and then loosely by DFT, which in a few left the potential's cell as it was.", "The energies of the metals with a U, and of O₂, F₂ and Cl₂, each have a shift that is fitted to measured formation enthalpies.", "In our tests on halides, partly against estimated enthalpies, the method favoured trivalent Np too much, by up to 0.25 eV per atom, which bears on the energy above the hull.", "A label such as Br1 counts that element's sites, in the structure's order.", "The formation energy is relative to bcc Cs, bcc Li, Np's fitted energy and solid Br₂.", "Our list of phases has no other structure of this formula, so none was compared.", "The moments on neptunium are the spins alone, without the orbital moment, which opposes the spin and is usually as large or larger. The real moments on neptunium, and their order, may be quite different, or they may vanish.", "Neptunium has no stable isotope, so this crystal is radioactive.", "The formation energy isn't corrected for spin–orbit coupling.", "In our tests on NpO₂ and PuO₂, the gap in r²SCAN+U was 0.9 to 1.4 eV too narrow (against the measured gaps in McCleskey et al., J. Appl. Phys. 113, 013515, 2013).", "With spin–orbit coupling a gap in r²SCAN+U is usually too narrow, so it needn't be nearer the real one than the gap without.", "r²SCAN+U can choose the wrong magnetic order, or give one to a crystal that really has none."], "caution": "Some of these results are doubtful; see the notes after them.", "values": {"formation_energy_eV_per_atom": -1.922, "energy_above_hull_meV_per_atom": 37, "band_gap_eV": 2.82, "gap_is_direct": true, "least_direct_gap_eV": 2.82, "density_g_per_cm3": 4.1, "volume_Å3_per_atom": 39.34, "magnetic_order": "antiferromagnetic", "kind_of_order_is_decided_in_this_method": true, "net_moment_μB_per_formula_unit": 0.0, "band_gap_with_spin_orbit_eV": 2.68, "dimensions_of_bonding": 3, "is_polar": false, "nearest_neighbours_Å": {"Li–Br": 2.55, "Np–Br": 2.9, "Cs–Br": 3.54}, "neighbours": {"Cs": "7 Br (5 at 3.54 to 3.62 and 2 at 4.08 Å) [2 more Br at 4.63 Å]", "Li": "4 Br (2 at 2.55 and 2 at 2.61 Å) [LiBr₄ tetrahedron, angles 102 to 115°]", "Np": "6 Br (2 at 2.90 and 4 at 2.91 Å) [NpBr₆ octahedron, angles 84 to 96°]", "Br1": "2 Np at 2.90 Å (136° apart) and 1 Cs at 3.54 Å", "Br2": "1 Li at 2.55 Å, 1 Np at 2.91 Å and 2 Cs at 3.60 and 4.08 Å", "Br3": "1 Li at 2.61 Å, 1 Np at 2.91 Å and 1 Cs at 3.62 Å"}, "lowest_mixture_of_other_formulas": [{"formula": "Cs2NpBr5", "space_group": "Pnma", "share_of_atoms": 0.5, "formation_energy_eV_per_atom": -2.06, "structure_is_by_analogy": true}, {"formula": "LiBr", "space_group": "P6_3mc", "share_of_atoms": 0.25, "formation_energy_eV_per_atom": -1.743, "structure_is_from": "the Materials Project"}, {"formula": "NpBr3", "space_group": "P6_3/m", "share_of_atoms": 0.25, "formation_energy_eV_per_atom": -1.975, "structure_is_by_analogy": true}], "energy_above_that_mixture_meV_per_atom": 37}, "structure": {"cell": {"a": 9.605, "b": 13.124, "c": 10.764, "beta": 111.92}, "sites": [["Cs", "4e", 0, 0.3524, 0.25], ["Li", "4e", 0, 0.6928, 0.25], ["Np", "4a", 0, 0, 0], ["Br", "4e", 0, 0.0823, 0.25], ["Br", "8f", 0.1041, 0.2019, 0.6055], ["Br", "8f", 0.1953, 0.4241, 0.9262]], "relaxed_in": "r²SCAN+U (U = 1 eV on Np)", "before_relaxation": {"source": "a calculated one from the Alexandria database", "space_group": "C2/c", "cell": {"a": 9.77, "b": 13.168, "c": 10.959, "beta": 113.31}, "sites": [["Cs", "4e", 0, 0.3444, 0.25], ["Li", "4e", 0, 0.6939, 0.25], ["Np", "4a", 0, 0, 0], ["Br", "4e", 0, 0.0713, 0.25], ["Br", "8f", 0.0973, 0.2027, 0.601], ["Br", "8f", 0.1974, 0.4283, 0.9172]]}}, "notes_on_the_results": {"notes": ["The lowest orders that were compared lie within 1 meV per magnetic atom of each other, so in this method the crystal would order only below about 10 K, if at all, unless other pairs of spins couple more strongly.", "Through its 4 Br, Li shares corners with 4 Np. Through its 6 Br, Np shares corners with 4 Li and 2 Np (Np–Br–Np 136°). That count leaves out Cs.", "The LiBr in the mixture lies 7 meV per atom below its usual form, which is in space group Fm-3m (COD 9008664).", "Occupations of the f shells' natural orbitals, out of 1 for each spin, with U = 1 eV on Np: Np, majority 1.00 × 4, 0.04 × 2, 0.01 and minority 0.04, 0.03 × 2, 0.01 × 3, 0.00. These 5f orbitals are found without spin–orbit coupling, which would mix them, so the real states are combinations of them.", "The electrons with a U may settle in several states, and this is the lowest that a search found in this cell.", "The band gap is direct, at the zone-boundary point k = (0, 0, 0.5). The valence bands are as high at Γ, to within 0.01 eV. Here k is in the reciprocal axes of the conventional cell."]}, "run_times": {"relaxation_and_ground_state": ["The learned potential PET-OMat, first guess at the structure, which DFT may not use (16 atoms): 14 s on 4 vCPUs (AMD EPYC).", "r²SCAN+U single point, 8 runs (16 atoms, spin-polarised): from 60 s (18 k-points, light settings) to 11 min (18 k-points) on 4 vCPUs (Intel Xeon), summing to 21 min.", "r²SCAN+U single point, 6 runs (spin-polarised, light settings): from 12 s (32 atoms, 12 k-points) to 62 s (32 atoms, 9 k-points) on 16 vCPUs, summing to 3.8 min.", "r²SCAN+U search for the lowest filling of the orbitals, 2 runs (16 atoms, 9 k-points, spin-polarised, light settings): 86 s to 10 min each on 4 vCPUs (Intel Xeon).", "r²SCAN+U relaxation, 3 runs (16 atoms, spin-polarised): from 2.4 min (63 k-points, 2 steps) to 6.5 min (18 k-points, 11 steps) on 16 vCPUs (Intel Xeon), summing to 12 min.", "r²SCAN+U single point with band energies, 3 runs (16 atoms, spin-polarised): from 29 s (12 k-points, bands at 15 k-points) to 1.8 min (63 k-points, bands at 97 k-points) on 16 vCPUs (Intel Xeon), summing to 3.5 min.", "r²SCAN+U+SOC single point with band energies, 2 runs (16 atoms, 12 k-points): 4.4 min (bands at 15 k-points) and 22 min (with a search for the band edges over many further k-points) on 16 vCPUs (Intel Xeon).", "Together these used 14 vCPU-hours."]}}